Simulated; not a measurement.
{"formula": "Sc2IrAuC", "space_group": "P4/mmm", "property": "electric field gradients and quadrupole couplings", "method": {"name": "r²SCAN", "program": "dft", "known_error": "These runs use's own PAW data, which differ from the ground state's."}, "notes": ["The gradients are for atoms at rest. Vzz is the tensor's principal value of largest size. A coupling is the size of eQVzz/h, for the isotope's tabulated quadrupole moment Q (Stone, IAEA, INDC(NDS)-0833, 2021).", "Spin–orbit coupling is left out, which can move the gradients at and beside Ir and Au. In our tests it moved some heavy elements' by next to nothing, and Bi's in Bi₂Se₃ by over half."], "caution": "Some of these results are doubtful; see the notes after them.", "structure": {"cell": {"a": 4.611, "c": 3.827}, "sites": [["Sc", "2e", 0, 0.5, 0.5], ["Ir", "1a", 0, 0, 0], ["Au", "1c", 0.5, 0.5, 0], ["C", "1b", 0, 0, 0.5]], "relaxed_in": "r²SCAN", "starting_structure": "a calculated one from the Alexandria database"}, "values": {"sites": {"Sc": {"Vzz_1e21_V_per_m2": -6.57, "asymmetry": 0.41, "isotope": "45Sc", "quadrupole_coupling_size_MHz": 35.0, "highest_NQR_line_MHz": 7.36}, "Ir": {"Vzz_1e21_V_per_m2": -63.5, "asymmetry": 0.0, "isotope": "191Ir", "quadrupole_coupling_size_MHz": 1254, "highest_NQR_line_MHz": 627}, "Au": {"Vzz_1e21_V_per_m2": -4.75, "asymmetry": 0.0, "Vzz_axis": "along c", "isotope": "197Au", "quadrupole_coupling_size_MHz": 62.8, "highest_NQR_line_MHz": 31.4}, "C": {"Vzz_1e21_V_per_m2": -2.61, "asymmetry": 0.0}}}, "ground_state": {"method": "r²SCAN", "program": "dft", "energy_above_hull_meV_per_atom": 82, "magnetic_order": "none"}, "notes_on_the_results": {"notes": ["By Löwdin's projections in the DFT code, Au's d orbitals hold 9.66 electrons, and dxy + dx²−y² − (dxz + dyz)/2 − dz² is +0.05, with z along the axis of Vzz. These counts move charge from anions to cations, so they compare only between sites with like neighbours, and to about 0.03 electron. A positive imbalance makes Vzz more positive, but uneven p orbitals, which aren't counted, often outweigh it.", "The gradient at Au is less sure than the known error says. Those of linear gold(I) were 11 to 38% too small, and those of square-planar gold(III) up to 1.9 mm/s off, most of all where the measured one is near zero.", "The gradient at Ir is less sure than the known error says.", "At Sc, Ir and C, a coarser mesh of k-points may change the gradient by up to a quarter, or by 0.04 × 10²¹ V/m² where it is small."]}, "run_times": {"this_property": ["r²SCAN single point with electric field gradients (5 atoms, 4,732 k-points): 26 s on 4 vCPUs (Intel Xeon).", "r²SCAN single point with electric field gradients on a coarser k-mesh as a check (5 atoms, 2,156 k-points): 26 s on 4 vCPUs (Intel Xeon).", "r²SCAN single point (5 atoms, 1,134 k-points): 14 s on 4 vCPUs (Intel Xeon).", "Together these used 4.4 vCPU-minutes."]}}